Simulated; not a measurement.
{"material": "amorphous Sb₃₉Ge₂₂Te₃₉", "nominal_atomic_percent": {"Ge": 22.0, "Sb": 39.0, "Te": 39.0}, "how_its_cells_were_made": "A learned potential (a NEP) cooled 6 melts of about 100 atoms (starting temperature 1200 K) at 0.7 to 6.3 K/ps, under 0.3 GPa, and another, PET-MAD, annealed them. VASP, in r²SCAN+rVV10 without spin, then relaxed each glass's atoms and volume at 0 K. The melts were cooled under a load, which was chosen to bring six trial glasses near their measured densities. So fast a quench leaves more disorder than a real glass has, and the composition may really crystallise or unmix.", "cell": "Number 1 of 6. One cell's values scatter about the glass's.", "atoms_in_the_cell": {"Ge": 22, "Sb": 38, "Te": 38}, "structure": {"method": "A learned potential's quench, last relaxed in r²SCAN+rVV10 by our DFT code.", "cubic_cell_side_angstrom": 14.537, "positions_angstrom": {"Ge": [[7.5, 3.75, 6.67], [6.05, 10.97, 6.51], [4.56, 4.77, 3.49], [13.2, 1.08, 1.93], [5.32, 13.18, 13.64], [8.45, 3.79, 2.79], [9.45, 1.34, 7.28], [12.61, 8.14, 13.51], [7.14, 11.88, 12.64], [5.81, 3.68, 10.28], [4.98, 9.16, 0.47], [9.75, 12.25, 5.24], [3.22, 0.78, 4.78], [0.66, 13.39, 11.69], [0.96, 9.59, 1.3], [3.12, 2.14, 6.96], [10.52, 11.07, 7.29], [14.02, 11.69, 13.16], [4.95, 0.32, 11.88], [9.6, 0.79, 3.34], [3.5, 1.93, 13.04], [6.01, 14.39, 1.14]], "Sb": [[9.84, 4.02, 13.05], [13.48, 1.8, 12.61], [3.11, 8.16, 4.72], [13.63, 12.67, 9.57], [14.04, 2.14, 5.57], [3.96, 13.01, 5.97], [7.09, 12.28, 2.54], [2.05, 0.26, 0.09], [1.89, 5.84, 11.97], [11.8, 8.02, 5.17], [10.99, 11.53, 9.9], [3.53, 12.2, 3.22], [8.48, 9.27, 7.15], [0.19, 5.74, 2.8], [7.27, 7.24, 4.61], [12.43, 0.95, 9.67], [6.11, 10.38, 10.65], [11.6, 11.24, 1.67], [10.84, 7.01, 7.78], [9.09, 13.83, 12.53], [4.72, 3.66, 0.19], [4.25, 13.9, 9.43], [1.18, 10.73, 8.6], [7.18, 2.14, 0.24], [6.0, 5.55, 12.59], [8.67, 6.68, 12.73], [12.41, 4.38, 11.65], [9.84, 14.18, 9.7], [5.4, 5.57, 6.09], [5.72, 7.24, 8.5], [7.32, 1.53, 11.92], [3.76, 5.4, 9.53], [3.93, 1.22, 2.1], [0.62, 7.07, 9.57], [2.38, 4.73, 7.07], [12.2, 4.51, 7.04], [1.14, 12.89, 6.67], [9.4, 7.29, 0.91]], "Te": [[2.69, 11.64, 10.84], [8.51, 9.06, 10.01], [1.8, 2.98, 11.34], [2.48, 7.18, 1.8], [14.49, 4.32, 8.84], [12.1, 0.25, 6.81], [13.02, 8.47, 1.79], [12.46, 7.89, 10.0], [2.06, 3.75, 3.84], [1.45, 10.45, 4.03], [12.37, 3.1, 3.56], [11.44, 11.15, 13.22], [9.23, 10.11, 3.86], [3.84, 9.47, 7.5], [11.68, 13.61, 4.0], [13.93, 5.69, 13.63], [9.49, 5.04, 5.11], [0.47, 2.57, 0.51], [0.77, 0.1, 3.94], [12.83, 10.43, 6.2], [7.5, 10.26, 0.17], [6.91, 6.12, 1.99], [11.31, 1.22, 14.42], [7.79, 5.17, 9.12], [4.75, 8.09, 12.46], [6.18, 2.64, 4.06], [6.76, 12.56, 8.87], [1.35, 0.68, 8.37], [3.51, 11.37, 14.35], [0.47, 9.22, 12.79], [5.52, 1.77, 8.01], [10.84, 4.87, 0.98], [9.33, 13.48, 1.23], [14.18, 12.42, 1.2], [5.41, 9.48, 3.84], [10.49, 3.19, 9.05], [14.35, 6.75, 5.46], [7.76, 13.98, 5.0]]}}, "density": {"method": "The volume that VASP's r²SCAN+rVV10 gave after the learned potential's quench.", "known_error": "It was about 4% under the measured density in 32 chalcogenide glasses and films.", "g_per_cm3": 5.99}, "thermal_conductivity": {"method": "Calculated by the harmonic theory of Allen and Feldman, in r²SCAN+rVV10 without spin, by our plane-wave PAW DFT code. That relaxed the cell's atoms again at its volume, to 0.003 eV/Å, and found its force constants by perturbation theory, at 300 eV and Γ. They were interpolated to 4×4×4 wavevectors. The long-ranged forces of the Born charges are left out in this cell, where the filled and empty levels at that k-point, which may be a defect's, lie within 0.5 eV, and the levels there are smeared by 0.05 eV. A mode's diffusivity sums its couplings to the others by the heat flux, and we gave that sum's delta function a Gaussian's standard deviation of 0.31 meV, which is four spacings of the lower half of the modes. The modes have Bose–Einstein statistics, and the structure is frozen at every temperature. Anharmonicity, the long free paths of sound waves, any electrons' heat and a film's interfaces are left out.", "known_error": "It usually reads low, and it failed its check on changes. For about 35 chalcogenide glasses and films at room temperature, it gave a median of about 0.75 of the measured value, and 0.6 to 1.15 for eight in ten. Most bulk selenides read about 0.7, as did Ge₂Sb₂Te₅, the best-measured film, while one laboratory's films and two Te-rich glasses mostly read high. It followed the changes among bulk Ge–Ga–Se glasses, but among like tellurides it did worse than assuming none. Other temperatures are unchecked, and many such glasses soften or crystallise below 600 K.", "at_300_k_w_per_m_k": 0.181, "along_x_y_and_z_at_300_k_w_per_m_k": [0.177, 0.173, 0.194], "by_temperature_w_per_m_k": {"100 K": 0.169, "150 K": 0.176, "200 K": 0.179, "250 K": 0.18, "300 K": 0.181, "400 K": 0.182, "500 K": 0.182, "600 K": 0.182}}, "notes_on_the_results": {"remarks": ["3 of the 6 melts showed Bragg peaks at first, and ended amorphous only when cooled again, faster."]}, "run_times": ["r²SCAN+rVV10 relaxation, perturbation theory and Allen–Feldman sums in our DFT code (98 atoms): 967 s on 16 vCPUs (AMD EPYC)."]}